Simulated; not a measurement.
{"formula": "Na2WO4", "space_group": "Fd-3m", "property": "the electronic and static permittivities, Born charges and optical vibrations at Γ", "method": {"name": "the dielectric response, starting from the crystal as relaxed in HSE06", "program": "our DFT code", "run_in": "HSE06", "as_run": ["Our DFT code calculated the response to a field and the vibrations at Γ by perturbation theory in HSE06, for the relaxed crystal. The force constants come from a coarser k-mesh than usual, and are corrected by the change that r²SCAN shows between the two."], "by_quantity": ["birefringence: HSE06, of the electrons alone, at long wavelengths; in size", "refractive index: HSE06, of the electrons alone, at long wavelengths"], "in_general": "Perturbation theory gives the electronic permittivity and, except in most magnets, the Born charges. Where it can't take the ground state's functional, another stands in. Harmonic vibrations give the ions' part. Against measurements, r²SCAN's electronic permittivity was typically 5% off (HSE06's 2%), at worst 31% high or 66% low, and the top frequency 3%. Across 120 crystals, r²SCAN's static permittivity was typically 4% off below 20, and 21% above. Our DFT code gives the electrons' response and force constants. A repeat uses VASP. Our own scripts take slopes where runs give only forces or Berry phases, impose symmetry and sum rules, find the modes, and apply Gonze and Lee's formulas."}, "notes": ["Our DFT code calculated the response to a field and the vibrations at Γ by perturbation theory in HSE06, for the relaxed crystal. The force constants come from a coarser k-mesh than usual, and are corrected by the change that r²SCAN shows between the two."], "structure": {"origin_choice": 2, "cell": {"a": 9.148}, "sites": [["Na", "16c", 0, 0, 0], ["W", "8b", 0.375, 0.375, 0.375], ["O", "32e", 0.2629, 0.2629, 0.2629]], "relaxed_in": "HSE06", "starting_structure": "a measured one from the Crystallography Open Database"}, "values": {"electronic_permittivity": 2.63, "static_permittivity": 6.1, "refractive_index": 1.623, "birefringence": 0, "lowest_optical_vibration_at_Γ_in_cm⁻¹": 91, "highest_vibration_at_Γ_without_the_longitudinal_shift_in_cm⁻¹": 963, "highest_vibration_at_Γ_with_the_longitudinal_shift_in_cm⁻¹": 963}, "notes_on_the_results": {"notes": ["Electronic permittivity ε∞, with the ions held: 2.63. Well below the gap and above the vibrations, the mean gives a refractive index of 1.623.", "Born charges in e, as means over directions: Na +1.24 (principal values +0.80, +1.46 and +1.46), W +3.47, O −1.49 (principal values −2.63, −0.91 and −0.91).", "Static permittivity, with the ions free and the cell held: 6.10. Of the 3.47 that the ions add to the mean, 1.25 comes from the vibration at 160 cm⁻¹ (kinetic energy 83% Na and 14% W), 1.06 from that at 215 cm⁻¹ (96% Na) and 0.69 from that at 297 cm⁻¹ (86% O). The polar vibrations' mean frequency, weighted by what each adds and taken over inverse squares, is 208 cm⁻¹.", "Optical vibrations at Γ, without the longitudinal shift, in cm⁻¹: 91 (×3), 125 (×3), 160* (×3), 167 (×3), 192 (×2), 215* (×3), 228 (×3), 276, 297* (×3), 317 (×2), 385 (×3), 389 (×2), 825 (×3), 842* (×3), 957, 963. Those marked * are infrared-active. The lowest one's kinetic energy is 81% W and 19% O, and the highest one's 100% O. With the field that a long polar wave brings, the polar vibrations reach 919 cm⁻¹ at most, so the highest frequency is still the 963 of one that isn't polar."]}, "run_times": {"this_calculation": ["Our DFT code, HSE06 DFPT Γ-point phonons with their ground state (14 atoms, 3×3×3 k-mesh): 4.7 min on 16 vCPUs (Intel Xeon).", "Our DFT code, r²SCAN DFPT Γ-point phonons with their ground state (14 atoms, 3×3×3 k-mesh): 46 s on 4 vCPUs (AMD EPYC).", "Our DFT code, r²SCAN DFPT Γ-point phonons with their ground state (14 atoms, 4×4×4 k-mesh): 47 s on 16 vCPUs (AMD EPYC).", "Our DFT code, HSE06 single point (14 atoms, 16 k-points): 8 s on 16 vCPUs (AMD EPYC).", "Our DFT code, HSE06 DFPT permittivity and Born charges with their ground state (14 atoms, 16 k-points): 67 s on 16 vCPUs (AMD EPYC).", "Together these used 1.8 vCPU-hours."]}}